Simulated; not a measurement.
{"formula": "Ti6CuAl3", "space_group": "P2_1/m", "property": "Bader charges", "method": {"name": "r²SCAN, with Bader's analysis of the density", "program": "our DFT code", "known_error": "In our tests on over 100 crystals, our DFT code's and VASP's mean charges of an element differed by 0.01 e in the median, and by about 0.3 e at most, in perchlorates, where our DFT code's match a calculation with all the electrons."}, "notes": ["Sites are numbered by element in the order of the structure's list, and are given only where an element's atoms differ by 0.05 e or more.", "A Bader charge is not an oxidation state: in a salt it's usually smaller, and in an alloy it also counts how the atoms share the space.", "Our own script averages the atoms' charges, and gives any maximum of the density on a bond between two like atoms of a non-metal or metalloid to those atoms.", "Electrons between the atoms, as in an electride, count as an atom's unless the density has a maximum there.", "The remaining notes are on the crystal's structure and ground state.", "r²SCAN can give a metal moments that are too large, or that the real one lacks, and can choose the wrong order."], "values": {"mean_charges_e": {"Ti": 0.64, "Cu": -1.13, "Al": -0.91}, "charges_of_unlike_sites_e": {"Ti1": 0.44, "Ti2": 0.56, "Ti3": 0.8, "Ti4": 0.79, "Ti5": 0.64, "Ti6": 0.63, "Al1": -1.16, "Al2": -0.77, "Al3": -0.8}, "mean_basin_volumes_Å3": {"Ti": 13.7, "Cu": 18.1, "Al": 19.9}}, "structure": {"cell": {"a": 7.649, "b": 4.57, "c": 9.779, "beta": 110.47}, "sites": [["Ti", "2e", 0.0024, 0.25, 0.1543], ["Ti", "2e", 0.0051, 0.25, 0.6686], ["Ti", "2e", 0.2165, 0.25, 0.4615], ["Ti", "2e", 0.4129, 0.25, 0.2783], ["Ti", "2e", 0.6081, 0.25, 0.0682], ["Ti", "2e", 0.7959, 0.25, 0.8585], ["Cu", "2e", 0.5951, 0.25, 0.563], ["Al", "2e", 0.2049, 0.25, 0.9698], ["Al", "2e", 0.398, 0.25, 0.7637], ["Al", "2e", 0.8073, 0.25, 0.3683]], "relaxed_in": "r²SCAN", "starting_structure": "a calculated one from the Alexandria database"}, "ground_state": {"method": "r²SCAN", "program": "our DFT code", "energy_above_hull_meV_per_atom": 53, "magnetic_order": "antiferromagnetic"}, "run_times": {"this_property": ["Our DFT code, r²SCAN single point with Bader charges (40 atoms, 144 k-points, spin-polarised): 7.9 min on 16 vCPUs (Intel Xeon)."]}}